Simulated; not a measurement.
{"formula": "Hf2NiCu3In2", "space_group": "P3m1", "property": "electric field gradients and quadrupole couplings", "method": {"name": "r²SCAN", "program": "our DFT code", "known_error": "In our tests on 74 crystals, 83 quadrupole couplings of various elements lay typically 10% from the measured ones, and within 25% four times in five, though small ones can be far off."}, "notes": ["The gradients are for atoms at rest. Vzz is the tensor's principal value of largest size. A coupling is the size of eQVzz/h, for the isotope's tabulated quadrupole moment Q (Stone, IAEA, INDC(NDS)-0833, 2021). A site's number counts its element's sites in the structure's order.", "Spin–orbit coupling is left out, which can move the gradients at and beside Hf and In. In our tests it moved some heavy elements' by next to nothing, and Bi's in Bi₂Se₃ by over half.", "The gradient at Ni is less sure than the known error says. In our repeats of gradients over 0.3 × 10²¹ V/m² that passed our other checks, our DFT code's and VASP's sizes differed by over a quarter at 17 of 48 sites of Ni and 12 of 44 of Ir, against 4% of all others."], "structure": {"cell": {"a": 4.347, "c": 7.925}, "sites": [["Hf", "1a", 0, 0, 0], ["Hf", "1b", "1/3", "2/3", 0.4926], ["Ni", "1a", 0, 0, 0.3333], ["Cu", "1a", 0, 0, 0.6477], ["Cu", "1b", "1/3", "2/3", 0.1535], ["Cu", "1b", "1/3", "2/3", 0.845], ["In", "1c", "2/3", "1/3", 0.253], ["In", "1c", "2/3", "1/3", 0.7522]], "relaxed_in": "r²SCAN", "starting_structure": "a calculated one from the Open Quantum Materials Database"}, "values": {"sites": {"Hf1": {"Vzz_1e21_V_per_m2": -12.5, "asymmetry": 0.0, "isotope": "177Hf", "quadrupole_coupling_size_MHz": 1019, "highest_NQR_line_MHz": 218}, "Hf2": {"Vzz_1e21_V_per_m2": -7.87, "asymmetry": 0.0, "isotope": "177Hf", "quadrupole_coupling_size_MHz": 641, "highest_NQR_line_MHz": 137}, "Ni": {"Vzz_1e21_V_per_m2": -0.09, "asymmetry": 0.0, "isotope": "61Ni", "quadrupole_coupling_size_MHz": 0.345, "highest_NQR_line_MHz": 0.173}, "Cu1": {"Vzz_1e21_V_per_m2": -2.63, "asymmetry": 0.0, "Vzz_axis": "along c (towards a neighbouring Ni)", "isotope": "63Cu", "quadrupole_coupling_size_MHz": 14.0, "highest_NQR_line_MHz": 6.99}, "Cu2": {"Vzz_1e21_V_per_m2": -1.36, "asymmetry": 0.0, "Vzz_axis": "along c (along its bonds to Cu and Hf)", "isotope": "63Cu", "quadrupole_coupling_size_MHz": 7.23, "highest_NQR_line_MHz": 3.62}, "Cu3": {"Vzz_1e21_V_per_m2": -1.64, "asymmetry": 0.0, "Vzz_axis": "along c (towards a neighbouring Cu)", "isotope": "63Cu", "quadrupole_coupling_size_MHz": 8.73, "highest_NQR_line_MHz": 4.37}, "In1": {"Vzz_1e21_V_per_m2": 21.7, "asymmetry": 0.0, "isotope": "115In", "quadrupole_coupling_size_MHz": 405, "highest_NQR_line_MHz": 67.5}, "In2": {"Vzz_1e21_V_per_m2": 13.5, "asymmetry": 0.0, "isotope": "115In", "quadrupole_coupling_size_MHz": 252, "highest_NQR_line_MHz": 42.0}}}, "ground_state": {"method": "r²SCAN", "program": "our DFT code", "energy_above_hull_meV_per_atom": 17, "magnetic_order": "none"}, "notes_on_the_results": {"notes": ["By Löwdin's projections, Cu1's d orbitals hold 9.68 electrons, and dxy + dx²−y² − (dxz + dyz)/2 − dz² is +0.01, with z along the axis of Vzz; Cu2's d orbitals hold 9.67 electrons, and dxy + dx²−y² − (dxz + dyz)/2 − dz² is +0.02, with z along the axis of Vzz; Cu3's d orbitals hold 9.68 electrons, and dxy + dx²−y² − (dxz + dyz)/2 − dz² is +0.02, with z along the axis of Vzz. These counts move charge from anions to cations, so they compare only between sites with like neighbours, and to about 0.03 electron. A positive imbalance makes Vzz more positive, but uneven p orbitals, which aren't counted, often outweigh it.", "At Hf1, Hf2, Ni, In1 and In2, a coarser mesh of k-points may change the gradient by up to a quarter, or by 0.04 × 10²¹ V/m² where it is small."]}, "run_times": {"this_property": ["Our DFT code, r²SCAN single point with electric field gradients, 2 runs (8 atoms): 44 s (1,800 k-points) and 69 s (3,600 k-points) on 16 vCPUs (AMD EPYC).", "Our DFT code, r²SCAN single point (8 atoms, 972 k-points): 65 s on 4 vCPUs (AMD EPYC).", "Together these used 34 vCPU-minutes."]}}